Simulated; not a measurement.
{"formula": "HfTi3In2C2", "space_group": "P3m1", "property": "relaxed structure and formation energy", "method": {"name": "r²SCAN", "program": "dft", "known_error": "On alloys and other crystals with few anions or none in our tests, it missed measured formation enthalpies by 0.05 eV per atom and volumes by 1.5% on average. Its competing phases and elements may have used any of our builds. Put on one zero, their energies agreed within 0.13 meV per atom in nine of ten, but about one magnetic run in fifty ended in another state."}, "notes": ["A learned potential took the relaxation's first steps, and DFT finished it. No distortion of lower symmetry was looked for, except any that an order of spins or orbitals brings, so the crystal may be unstable against one.", "The values with spin–orbit coupling rest on a further run, with no atom moved. All the others leave it out.", "The hull is built from a list of measured and predicted phases of these elements, in the same method. Most of those were relaxed by a learned potential and then loosely by DFT, which in a few left the potential's cell as it was.", "In our tests the cohesive energies of 22 transition metals missed by 0.4 eV per atom on average, and a compound carries its elements' errors in proportion.", "The states at the Fermi level are averaged over about 0.1 eV.", "A label such as Ti1 counts that element's sites, in the structure's order.", "Our list of phases has no other structure of this formula, so none was compared."], "values": {"formation_energy_eV_per_atom": -0.782, "energy_above_hull_meV_per_atom": 18, "cohesive_energy_eV_per_atom": 5.84, "band_gap_eV": 0.0, "states_at_fermi_level_per_eV_per_atom": 0.27, "unenhanced_sommerfeld_coefficient_mJ_per_K2_per_mol_of_atoms": 0.64, "density_g_per_cm3": 7.62, "volume_Å3_per_atom": 15.69, "magnetic_order": "none", "formation_energy_with_spin_orbit_eV_per_atom": -0.785, "band_gap_with_spin_orbit_eV": 0.0, "states_at_fermi_level_with_spin_orbit_per_eV_per_atom": 0.27, "dimensions_of_bonding": 3, "is_polar": true, "nearest_neighbours_Å": {"Ti–C": 2.13, "Hf–C": 2.24, "Ti–In": 3.02}, "neighbours": {"Hf": "3 C at 2.24 Å, 3 Ti at 2.98 Å, 3 In at 3.13 Å and 6 Hf at 3.18 Å", "Ti1 and Ti2": "3 C at 2.14 Å, 9 Ti at 2.86 to 3.18 Å and 3 In at 3.02 to 3.03 Å", "Ti3": "3 C at 2.13 Å, 3 Hf at 2.98 Å, 3 In at 3.03 Å and 6 Ti at 3.18 Å", "In1": "6 Ti at 3.03 Å and 6 In at 3.18 Å [anticuboctahedron]", "In2": "3 Ti at 3.02 Å, 3 Hf at 3.13 Å and 6 In at 3.18 Å [anticuboctahedron]", "C1": "6 Ti at 2.14 Å [CTi₆ octahedron, angles 84 to 96°]", "C2": "3 Ti at 2.13 Å and 3 Hf at 2.24 Å [CTi₃Hf₃ octahedron, angles 86 to 97°]"}, "lowest_mixture_of_other_formulas": [{"formula": "Ti2InC", "space_group": "P6_3/mmc", "share_of_atoms": 0.75, "formation_energy_eV_per_atom": -0.794, "structure_is_from": "the Materials Project"}, {"formula": "Hf2InC", "space_group": "P6_3/mmc", "share_of_atoms": 0.25, "formation_energy_eV_per_atom": -0.819, "structure_is_from": "the Materials Project"}], "energy_above_that_mixture_meV_per_atom": 18}, "structure": {"cell": {"a": 3.183, "c": 14.304}, "sites": [["Hf", "1a", 0, 0, 0], ["Ti", "1a", 0, 0, 0.3452], ["Ti", "1b", "1/3", "2/3", 0.4985], ["Ti", "1b", "1/3", "2/3", 0.8356], ["In", "1a", 0, 0, 0.667], ["In", "1b", "1/3", "2/3", 0.1775], ["C", "1c", "2/3", "1/3", 0.4216], ["C", "1c", "2/3", "1/3", 0.9111]], "relaxed_in": "r²SCAN", "before_relaxation": {"source": "a calculated one from the Open Quantum Materials Database", "space_group": "P3m1", "cell": {"a": 3.195, "c": 14.351}, "sites": [["Hf", "1a", 0, 0, 0], ["Ti", "1a", 0, 0, 0.3453], ["Ti", "1b", "1/3", "2/3", 0.4978], ["Ti", "1b", "1/3", "2/3", 0.8357], ["In", "1a", 0, 0, 0.6665], ["In", "1b", "1/3", "2/3", 0.1782], ["C", "1c", "2/3", "1/3", 0.4213], ["C", "1c", "2/3", "1/3", 0.9117]]}}, "notes_on_the_results": {"notes": ["Through its 3 C, Hf shares edges with 3 Ti, and corners with 6 Hf (Hf–C–Hf 91°) and 3 Ti. Through their 3 C, Ti1 and Ti2 each share edges with 3 Ti, and corners with 9 Ti (Ti–C–Ti 96 to 180°). Through its 3 C, Ti3 shares edges with 3 Hf, and corners with 3 Hf and 6 Ti (Ti–C–Ti 97°). That count leaves out In.", "The formation energy is relative to hcp Hf, ω-Ti (lower in r²SCAN than its usual form), tetragonal In and graphite.", "No lower state came from starting with parallel spins.", "Its electrons could fill whole bands, but these overlap the next by at least 1.76 eV."]}, "run_times": {"relaxation_and_ground_state": ["The learned potential PET-MAD, first guess at the structure, which DFT may not use (8 atoms): 12 s on 4 vCPUs (AMD EPYC).", "r²SCAN single point, 5 runs (8 atoms): from 9 s (288 k-points, light settings) to 20 s (882 k-points) on 4 vCPUs (AMD EPYC), summing to 74 s.", "r²SCAN relaxation (8 atoms, 288 k-points, 5 steps): 22 s on 4 vCPUs (AMD EPYC).", "r²SCAN single point with band energies (8 atoms, 432 k-points, bands at 192 k-points): 11 s on 16 vCPUs (AMD EPYC).", "r²SCAN single point with density of states (8 atoms, 162 k-points, 1,296-point k-mesh for the density of states): 21 s on 4 vCPUs (AMD EPYC).", "r²SCAN+SOC single point with density of states (8 atoms, 162 k-points, 1,296-point k-mesh for the density of states): 21 s on 16 vCPUs (AMD EPYC).", "Together these used 17 vCPU-minutes."]}}